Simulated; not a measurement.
{"formula": "Pd3Sn", "space_group": "Pm-3m", "property": "Seebeck coefficient against doping and temperature", "of": {"carriers": "electrons"}, "method": {"name": "Boltzmann equation at a constant relaxation time, on HSE06's bands with spin–orbit coupling, as our own script fitted them to its levels and r²SCAN's", "program": "The DFT code and BoltzTraP2 26.3.1", "known_error": "In our tests on five undoped semimetals at 300 K, it had the wrong sign in two, and missed the measured coefficients by 8 to 79 μV/K, while it gave another, Fe₂VAl, a false gap of about 1 eV. In later tests with the DFT code on ScAs and WSi₂, whose bands overlap by over 1 eV, it had the right signs, and missed their small coefficients by up to 7 μV/K. Our only test on a doped crystal whose bands overlap by over 0.1 eV in r²SCAN was Cu₃SbSe₄, which is really a semiconductor, and there it missed measured coefficients by up to 370 μV/K."}, "notes": ["Each mass is that of one parabolic band with as many electrons and the same conductivity or Seebeck coefficient. Those are of the electrons alone, and count the undoped crystal's own among them.", "While one sign of carrier conducts, the coefficient depends on how the relaxation time changes with energy, and not on its length. The second set of values has scattering in proportion to the density of states, which in doped crystals missed measurements by more, nearly always falling short, and sometimes had the wrong sign. Among undoped semimetals it had the measured sign in CoSi, NbP, NbAs, TaAs and ScAs, but on r²SCAN's bands not in Fe₂VAl.", "Doping only moves the Fermi level in the static crystal's bands, which is crude at 10²¹ per cm³. Phonon drag and polarons are left out, and whether the crystal can be so doped or so heated isn't calculated."], "caution": "Some of these results are doubtful; see the notes after them.", "values": {"seebeck_coefficient_microvolt_per_K": null}, "structure": {"cell": {"a": 4.002}, "sites": [["Pd", "3c", 0, 0.5, 0.5], ["Sn", "1a", 0, 0, 0]], "relaxed_in": "r²SCAN", "starting_structure": "a measured one from the Crystallography Open Database"}, "ground_state": {"method": "r²SCAN", "program": "dft", "energy_above_hull_meV_per_atom": 0, "magnetic_order": "none"}, "notes_on_the_results": {"notes": ["The fit to HSE06's levels misses by more than our check allows. So the figures are only a guide, and aren't counted as this crystal's values.", "The bands are r²SCAN's, corrected by a fit to HSE06's own levels at 70 k-points. Near the edges the fit misses a point that is left out of it by about 35 meV, on average.", "The bands have an overlap of 0.95 eV, against an overlap of 0.62 eV in r²SCAN with spin–orbit coupling. A narrow gap or an overlap can change much with the method, and these results with it.", "Within 0.3 eV of their bottom, the conduction bands have minima at R (one valley). Near the valence band's top the fit misses one of HSE06's own levels by 67 meV. Valleys with a barrier of under 15 meV between them count as one.", "BoltzTraP2 interpolated the bands from 688 k-points that symmetry leaves distinct, and misses further points in and around the overlap by about 4 meV.", "If the real crystal has a gap, even HSE06 may leave it too narrow or closed, since the structure was relaxed without one, which can move the bonds that set it.", "The undoped crystal's own electrons and holes change the coefficient by 10 μV/K or more up to 10²¹ per cm³ at 300 K, up to 10²¹ at 600 K and up to 10²¹ at 900 K, and the second set's often at heavier doping and lower temperature too. Those values, of which some even have their sign reversed, hang on the overlap, and on giving electrons and holes the same relaxation time.", "The undoped values hang on the overlap, and the coefficient above all on the assumption that electrons and holes have the same relaxation time.", "No doping that was calculated gives the coefficient the carriers' own sign, so they have no power factor.", "The remaining notes are on the crystal's structure and ground state.", "Learned potentials relaxed some other structures of this formula and put them higher, and DFT didn't calculate them, so one may still be lower.", "Spin–orbit coupling takes the ground state's density of states at the Fermi level from 0.21 to 0.16 per eV per atom."]}, "run_times": {"this_property": ["r²SCAN+SOC single point with band energies, 5 runs (4 atoms, 864 k-points): from 10 s (bands at 10 k-points) to 16 s (bands at 34 k-points) on 4 vCPUs (AMD EPYC), summing to 63 s.", "r²SCAN+SOC single point with band energies, 5 runs (4 atoms, 864 k-points): from 8 s (bands at 121 k-points) to 10 s (bands at 184 k-points) on 16 vCPUs (AMD EPYC), summing to 42 s.", "Gaussian-process model of a hybrid's correction to the bands, 5 runs: 2 to 3 s each on 4 vCPUs (Intel Xeon), summing to 11 s.", "HSE06+SOC single point with band energies, 4 runs (4 atoms, 5×5×5 k-mesh, light settings): from 2.7 min (bands at 14 k-points) to 3.9 min (bands at 18 k-points) on 16 vCPUs (AMD EPYC), summing to 13 min.", "BoltzTraP2, band interpolation and Boltzmann transport (4 atoms, 10 bands, 688 irreducible k-points): 47 s on 4 vCPUs (Intel Xeon).", "BoltzTraP2, band interpolation and search for valleys (4 atoms, 10 bands, 688 irreducible k-points): 38 s on 4 vCPUs (Intel Xeon).", "Together these used 3.8 vCPU-hours."]}}